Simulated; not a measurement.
{"formula": "LaCo4B", "space_group": "P6/mmm", "property": "surface energy and work function", "of": {"face": "(1 1 -2 2)", "termination": "Co, with 2 Co at 0.72 Å beneath it as cut"}, "method": {"name": "r²SCAN on a slab", "program": "dft", "known_error": "In our r²SCAN tests on four faces of Fe and Ni, work functions were 0.25 to 1.0 eV too low, and Fe's mean surface energy matched measurement; other magnets' are untested."}, "notes": ["The slab was started in the crystal's magnetic order, and no other was tried at the face.", "The surface stress is rough: in our test on one face of a metal, it went from 0.8 to 1.9 N/m with the mesh and the thickness.", "The moments are sizes, for each element's outermost atoms, however deep those lie. Each is within a sphere whose radius is about 0.4 of its atom's shortest bond, so a change in that bond at the face changes the value by that alone.", "The cut breaks 26.5 La–Co (2.93 to 3.25 Å), 23.9 Co–Co (2.44 to 2.98 Å), 5.3 Co–B (2.06 Å), 5.3 La–B (3.00 Å) and 2.7 La–La (3.38 Å) bonds per nm², for the two new faces together.", "The slab is bare and stoichiometric. A learned potential (PET-OMat) chose its cut and starting positions, from which r²SCAN relaxed it. A reconstruction may have been missed, and no other thickness was tried.", "The remaining notes are on the crystal's structure and ground state.", "r²SCAN puts the magnetic metals Cr, Fe and Co too low in energy beside many of their compounds, so one that has been made can seem unstable, most of all where that element is among its competing phases.", "r²SCAN can give a metal moments that are too large, or that the real one lacks, and can choose the wrong order."], "caution": "The crystal's structure or ground state is in some doubt; see the notes after the results.", "structure": {"cell": {"a": 5.16, "c": 6.766}, "sites": [["La", "1a", 0, 0, 0], ["La", "1b", 0, 0, 0.5], ["Co", "2c", "1/3", "2/3", 0], ["Co", "6i", 0.5, 0, 0.2888], ["B", "2d", "1/3", "2/3", 0.5]], "relaxed_in": "r²SCAN", "starting_structure": "a calculated one from the Materials Project", "slab": {"atoms": 72, "thickness_A": 12.4, "surface_cell": {"a": 8.55, "b": 8.81, "gamma": 90.0}}}, "values": {"surface_energy_J_per_m2": 1.66, "work_function_eV": 3.36, "tensile_surface_stress_averaged_over_directions_N_per_m": 1.4, "outer_atoms_move_out_from_slab_middle_A": {"Co": -0.2}, "moment_within_spheres_of_topmost_atoms_μB": {"Co": 1.36}, "their_moment_within_spheres_in_the_crystal_μB": {"Co": 1.26}}, "ground_state": {"method": "r²SCAN", "program": "dft", "energy_above_hull_meV_per_atom": 96, "magnetic_order": "ferromagnetic"}, "notes_on_the_results": {"notes": ["The remaining notes are on the crystal's structure and ground state.", "A distortion to a lower symmetry strains the crystal by up to 1.4% and shifts atoms by up to 0.03 Å, which is averaged out in the structure that is given."]}, "run_times": {"this_property": ["The learned potential PET-OMat, first guess at the structure, which DFT may not use (12 atoms): 9 s on 4 vCPUs (Intel Xeon).", "The learned potential PET-OMat, screening and relaxations of candidate slabs, 3 runs (at most 96 atoms): from 78 s (1 face) to 2.5 min (12 faces) on 16 vCPUs, summing to 5.3 min.", "r²SCAN relaxation in a fixed cell, 3 runs (spin-polarised, cell with vacuum): from 7.4 min (36 atoms, 48 k-points, 8 steps) to 11 min (36 atoms, 48 k-points, 9 steps) on 16 vCPUs, summing to 29 min.", "r²SCAN relaxation in a fixed cell (24 atoms, 64 k-points, spin-polarised, cell with vacuum, 5 steps): 5.0 min on 4 vCPUs (Intel Xeon Platinum 8375C).", "r²SCAN single point, 6 runs (spin-polarised): from 68 s (12 atoms, 1,210 k-points) to 5.8 min (36 atoms, 88 k-points, cell with vacuum) on 16 vCPUs, summing to 18 min.", "r²SCAN single point (36 atoms, 88 k-points, spin-polarised, cell with vacuum): 13 s on one H100 GPU.", "Together these used 14 vCPU-hours and 13 s of an H100.", "These runs were for 4 cuts of its faces together."]}}